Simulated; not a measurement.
{"material": "amorphous SiO₂/largely crystalline HfO₂ with an oxide layer of 75% Al and 25% Eu", "family": "dipole layers between amorphous silica and largely crystalline hafnia", "design": {"dopant": "Eu", "codopant": "Al", "share": 75}, "added_cations_1e14_per_cm2": {"Al": 5.44, "Eu": 1.81}, "method": "Learned potentials made this structure. NEP89 quenched the two films, and PET-MAD relaxed them, and then, with every mass set to 25 u, melted the middle of the stack at 5000 K, held it at 3200 K for 4.5 ps, cooled it to 1400 K in 9 ps and then to 100 K, and relaxed it. r²SCAN in VASP at 420 eV (PAW, Γ point, dipole correction) then relaxed it for up to 12 steps, towards 0.12 eV/Å. Atoms tagged 0 stayed where the potentials put them, and those tagged 2 moved as one body. A threshold shift is the vacuum step of a blank, which is the same stack with a layer of HfO₂, less this stack's. The learned potential is poor for open 4f shells, so it melted Y in place of Eu, and only the DFT relaxation tells the two apart. There Eu is trivalent, with its 4f electrons held in the core, so their levels are left out of the gap. Our DFT code has no PAW file of Eu, Gd or Yb with 4f in the core, so VASP calculated these cells. The undoped ones are our DFT code's.", "check_against_measurements": "This method missed its check: for six elements, differences between mean shifts were 0.32 V off, where 0.25 was allowed and predicting no change gives 0.44. That supports a large change's direction, and not its size. The other quantities are unchecked. Measured with Al alone, in other stacks: +40 mV for each 10¹⁴/cm² (Suarez-Segovia et al., IEEE Electron Device Letters), and +0.12 V for 0.56 nm of its oxide (Zheng et al., IEEE Transactions on Electron Devices, 2022). No measured shift was compared for Eu.", "limits": "There is no silicon channel, gate metal or fixed charge, and the layer was put at the interface by hand. The potentials have no explicit long-range electrostatics. PET-MAD's energies favour large dipoles more than r²SCAN's do, so it probably exaggerates differences between layers. The slab's free faces can set its gap. The melt's height is fixed by an assumed volume for each oxide, which the added thickness mostly repeats.", "note": "This is one small glass. Its step scatters from glass to glass by 0.6 to 1.2 V, depending on the layer, so only the mean of many is a prediction. A state's shares are of its weight inside VASP's PAW spheres, and another division would give other shares.", "zero_of_the_shifts": "The blank only adds HfO₂ to HfO₂, which should shift nothing, yet its vacuum step lies 0.26 ± 0.05 V from that of the stack with no layer, for an unknown cause. So the zero of these shifts is unsure by about that much, and those from the blank were mostly more negative than the measured ones.", "threshold_shift_of_all_cells_V": {"mean": 0.061, "standard_error": 0.088, "cells": 125, "mean_from_the_stack_with_no_layer": 0.329}, "r2SCAN": {"vacuum_step_hafnia_less_silica_eV": -2.464, "slab_gap_eV": 3.361, "highest_filled_state_shares": {"O": 0.94, "Si": 0.02, "Hf": 0.0, "Al": 0.0, "Eu": 0.03}, "lowest_empty_state_shares": {"O": 0.14, "Si": 0.0, "Hf": 0.86, "Al": 0.0, "Eu": 0.0}, "threshold_shift_V": 1.125, "largest_force_left_eV_per_angstrom": 0.194, "dopants": {"Al": {"effective_coordination_number": 4.1, "oxygen_bond_angstrom": 1.794, "share_of_its_oxygens_on_Si": 0.29, "share_of_its_oxygens_on_Hf": 0.71}, "Eu": {"effective_coordination_number": 4.96, "oxygen_bond_angstrom": 2.296, "share_of_its_oxygens_on_Si": 0.75, "share_of_its_oxygens_on_Hf": 0.33}}, "Si_O_Si_bridges": 41, "oxygens_on_one_Si": 14, "O_O_bonds": 0}, "structure_from_the_learned_potentials": {"cell_angstrom": [10.5, 10.5, 29.0], "elements": "O Si O O O O Si O O O Si O O O Si O O Si O Si O Si O O O Si O Si Si O Si Si O O O O Si O O O O O Si O O O O O Si Si Si Si O O O O O O O O Si O O Si Si Si O O Si O Si O Hf O O O Hf Hf Hf O O O Hf Hf O O O Hf Hf O O Hf O O O O Hf O O Hf Hf Hf O O O O O O Hf O Hf O O O O O Hf O Hf Hf O Hf O Hf O O O O O O Hf O Hf O O O O O Hf Hf O O O O O O O Al Al O O O Eu O O Al O Al Al Eu O O O Al", "tags": "10101111011001011011101010001011110111000010000100101010010000010110110022222221112212211212111112211222112221112121212121212121221122121211121111111111111111111111", "positions_angstrom": [[6.825, 2.4, 11.087], [9.276, 6.598, 8.895], [1.519, 10.16, 10.485], [2.996, 5.014, 5.178], [7.281, 2.65, 13.866], [0.258, 7.945, 11.231], [3.557, 7.852, 13.154], [0.073, 10.065, 12.655], [1.563, 6.036, 6.909], [8.707, 6.489, 10.405], [1.096, 9.22, 11.718], [9.256, 2.443, 7.463], [2.486, 1.594, 8.903], [8.728, 0.546, 11.05], [8.118, 1.306, 7.352], [8.405, 8.574, 12.094], [5.741, 4.168, 12.378], [5.619, 5.34, 8.449], [3.82, 0.85, 11.188], [2.866, 0.362, 9.959], [0.236, 4.899, 10.964], [3.418, 9.474, 7.432], [3.236, 3.636, 12.774], [8.483, 7.932, 8.377], [6.252, 10.389, 10.962], [4.455, 5.193, 5.881], [5.246, 6.572, 5.519], [1.819, 4.564, 6.246], [6.272, 1.715, 14.755], [4.248, 5.209, 7.539], [8.218, 10.123, 15.296], [1.261, 3.862, 10.219], [3.711, 6.407, 12.515], [3.448, 7.565, 14.805], [0.328, 7.123, 8.842], [0.558, 4.115, 13.421], [8.976, 10.084, 12.342], [1.298, 2.626, 11.361], [0.644, 3.569, 8.75], [4.739, 2.2, 7.595], [10.146, 8.079, 6.467], [4.772, 8.794, 6.856], [9.328, 7.326, 11.649], [6.522, 4.073, 7.93], [7.016, 1.912, 6.318], [3.622, 9.763, 9.035], [6.17, 6.789, 7.977], [1.387, 7.887, 17.774], [5.922, 2.996, 6.839], [5.887, 7.631, 6.604], [7.283, 0.966, 10.394], [8.675, 8.676, 6.951], [8.354, 0.076, 13.728], [8.685, 10.321, 7.0], [7.173, 0.785, 15.775], [0.257, 4.085, 6.142], [2.465, 3.141, 6.767], [2.746, 4.342, 10.014], [2.119, 8.528, 7.285], [7.323, 1.287, 8.766], [10.026, 3.853, 7.596], [3.101, 0.407, 6.699], [5.366, 3.873, 5.579], [7.133, 3.345, 12.421], [0.922, 7.451, 7.348], [9.975, 4.789, 12.396], [8.578, 4.004, 12.191], [9.201, 5.213, 7.996], [1.715, 3.022, 12.906], [5.395, 5.102, 9.976], [3.167, 1.871, 7.447], [7.318, 8.254, 6.113], [9.611, 2.51, 22.292], [8.256, 9.514, 23.753], [3.005, 6.009, 23.763], [8.255, 6.009, 23.754], [9.623, 6.008, 22.286], [6.954, 4.257, 23.392], [9.623, 9.511, 22.284], [5.492, 2.7, 15.799], [1.886, 4.651, 17.893], [0.283, 5.608, 16.229], [1.709, 7.759, 23.393], [6.96, 7.76, 23.384], [1.616, 2.485, 19.407], [8.197, 0.774, 21.802], [5.806, 2.512, 23.821], [2.841, 8.646, 16.365], [8.135, 7.58, 19.681], [2.947, 4.252, 21.811], [4.486, 3.949, 18.229], [1.701, 0.762, 23.4], [0.752, 2.613, 16.623], [4.049, 9.592, 20.13], [6.911, 2.627, 19.315], [4.762, 9.29, 16.416], [5.227, 9.618, 18.338], [0.553, 2.51, 23.822], [5.476, 4.257, 22.008], [0.952, 0.818, 15.563], [2.884, 4.331, 19.583], [4.371, 6.01, 22.29], [0.227, 4.257, 22.009], [5.815, 6.015, 23.812], [2.366, 8.724, 12.538], [9.391, 2.56, 20.242], [2.96, 7.762, 21.808], [5.475, 0.764, 22.008], [4.359, 2.511, 22.299], [1.745, 0.054, 17.517], [2.713, 0.772, 19.616], [4.193, 6.016, 20.066], [5.816, 9.508, 23.814], [3.879, 7.845, 18.243], [5.486, 7.761, 21.996], [9.677, 4.149, 18.314], [6.954, 0.762, 23.391], [6.931, 0.028, 18.6], [4.37, 9.511, 22.292], [0.059, 9.509, 18.279], [2.997, 2.513, 23.781], [2.584, 7.805, 19.735], [8.198, 4.251, 21.804], [8.218, 4.235, 19.709], [0.564, 6.013, 23.816], [9.824, 0.968, 18.39], [3.005, 9.513, 23.764], [4.068, 2.522, 20.247], [0.227, 0.764, 22.009], [2.946, 0.773, 21.813], [4.713, 4.468, 16.175], [6.943, 5.723, 19.328], [1.702, 4.257, 23.399], [8.248, 2.512, 23.772], [9.398, 7.734, 18.142], [0.238, 7.76, 21.999], [9.368, 5.992, 20.157], [8.211, 7.762, 21.799], [8.255, 0.903, 19.684], [0.246, 6.02, 18.108], [9.162, 9.49, 20.05], [0.563, 9.507, 23.815], [2.939, 4.351, 15.421], [1.588, 6.079, 19.831], [6.293, 8.047, 19.102], [4.886, 8.805, 13.031], [2.055, 9.815, 15.073], [1.391, 4.258, 16.18], [5.206, 2.458, 18.859], [5.485, 6.214, 17.004], [1.538, 1.833, 13.977], [5.356, 5.481, 14.567], [4.44, 3.333, 10.68], [5.364, 0.938, 13.676], [7.616, 8.665, 15.502], [5.387, 6.506, 18.744], [1.421, 9.56, 19.842], [4.376, 4.969, 13.192], [5.064, 10.449, 12.26], [5.804, 7.606, 15.2], [4.318, 0.994, 18.326], [9.736, 10.26, 15.999], [9.543, 6.284, 12.873], [0.149, 2.604, 18.356]]}, "structure_after_r2SCAN": {"cell_angstrom": [10.5, 10.5, 29.0], "elements": "O Si O O O O Si O O O Si O O O Si O O Si O Si O Si O O O Si O Si Si O Si Si O O O O Si O O O O O Si O O O O O Si Si Si Si O O O O O O O O Si O O Si Si Si O O Si O Si O Hf O O O Hf Hf Hf O O O Hf Hf O O O Hf Hf O O Hf O O O O Hf O O Hf Hf Hf O O O O O O Hf O Hf O O O O O Hf O Hf Hf O Hf O Hf O O O O O O Hf O Hf O O O O O Hf Hf O O O O O O O Al Al O O O Eu O O Al O Al Al Eu O O O Al", "tags": "10101111011001011011101010001011110111000010000100101010010000010110110022222221112212211212111112211222112221112121212121212121221122121211121111111111111111111111", "positions_angstrom": [[6.898, 2.48, 11.073], [9.276, 6.598, 8.895], [1.393, 10.258, 10.378], [2.996, 5.014, 5.178], [7.194, 2.847, 13.87], [0.18, 8.055, 11.202], [3.497, 8.002, 12.951], [0.015, 10.173, 12.646], [1.563, 6.036, 6.909], [8.684, 6.524, 10.406], [0.998, 9.355, 11.642], [9.256, 2.443, 7.463], [2.486, 1.594, 8.903], [8.724, 0.568, 10.995], [8.118, 1.306, 7.352], [8.353, 8.647, 12.129], [5.832, 4.333, 12.274], [5.619, 5.34, 8.449], [3.724, 0.857, 11.18], [2.819, 0.353, 9.927], [0.283, 4.994, 10.95], [3.418, 9.474, 7.432], [3.31, 3.873, 12.738], [8.483, 7.932, 8.377], [6.205, 10.518, 10.976], [4.455, 5.193, 5.881], [5.246, 6.572, 5.519], [1.819, 4.564, 6.246], [6.074, 1.998, 14.703], [4.248, 5.209, 7.539], [8.041, 10.41, 15.23], [1.284, 3.941, 10.193], [3.787, 6.635, 12.211], [3.199, 7.65, 14.545], [0.328, 7.123, 8.842], [0.608, 4.301, 13.451], [8.916, 10.168, 12.332], [1.372, 2.774, 11.412], [0.644, 3.569, 8.75], [4.739, 2.2, 7.595], [10.146, 8.079, 6.467], [4.772, 8.794, 6.856], [9.269, 7.407, 11.634], [6.522, 4.073, 7.93], [7.016, 1.912, 6.318], [3.622, 9.763, 9.035], [6.17, 6.789, 7.977], [0.926, 8.37, 17.585], [5.922, 2.996, 6.839], [5.887, 7.631, 6.604], [7.285, 1.031, 10.383], [8.675, 8.676, 6.951], [8.241, 0.268, 13.651], [8.685, 10.321, 7.0], [6.957, 1.033, 15.701], [0.257, 4.085, 6.142], [2.465, 3.141, 6.767], [2.761, 4.413, 9.925], [2.119, 8.528, 7.285], [7.323, 1.287, 8.766], [10.026, 3.853, 7.596], [3.101, 0.407, 6.699], [5.366, 3.873, 5.579], [7.178, 3.459, 12.377], [0.922, 7.451, 7.348], [10.009, 4.892, 12.372], [8.672, 4.017, 12.196], [9.201, 5.213, 7.996], [1.813, 3.23, 12.939], [5.396, 5.118, 9.973], [3.167, 1.871, 7.447], [7.318, 8.254, 6.113], [9.022, 3.008, 22.058], [7.667, 10.012, 23.518], [2.416, 6.508, 23.528], [7.666, 6.508, 23.52], [9.034, 6.507, 22.051], [6.365, 4.756, 23.157], [9.034, 10.009, 22.049], [5.224, 2.997, 15.678], [1.392, 5.14, 17.644], [-0.085, 6.111, 15.948], [1.12, 8.258, 23.158], [6.371, 8.259, 23.149], [1.075, 3.018, 19.199], [7.608, 1.272, 21.568], [5.217, 3.01, 23.586], [2.56, 8.592, 16.133], [7.618, 8.064, 19.457], [2.358, 4.751, 21.577], [3.965, 4.368, 18.01], [1.112, 1.26, 23.165], [0.274, 3.075, 16.367], [3.487, 10.065, 19.89], [6.386, 3.126, 19.101], [4.381, 9.511, 16.22], [4.687, 10.078, 18.121], [-0.036, 3.008, 23.587], [4.887, 4.756, 21.773], [0.78, 1.179, 15.55], [2.35, 4.787, 19.335], [3.782, 6.509, 22.055], [-0.362, 4.756, 21.775], [5.226, 6.514, 23.578], [2.337, 8.93, 12.382], [8.828, 3.072, 20.031], [2.371, 8.26, 21.574], [4.886, 1.262, 21.773], [3.77, 3.01, 22.064], [1.233, 0.746, 17.528], [2.154, 1.264, 19.364], [3.658, 6.473, 19.864], [5.228, 10.007, 23.579], [3.384, 8.247, 18.085], [4.897, 8.26, 21.761], [9.176, 4.646, 18.073], [6.365, 1.261, 23.156], [6.331, 0.536, 18.467], [3.782, 10.01, 22.057], [-0.444, 10.002, 18.093], [2.408, 3.011, 23.546], [2.018, 8.286, 19.524], [7.609, 4.749, 21.569], [7.7, 4.73, 19.477], [-0.025, 6.512, 23.582], [9.27, 1.47, 18.194], [2.416, 10.011, 23.529], [3.526, 2.988, 20.019], [-0.362, 1.263, 21.774], [2.357, 1.272, 21.578], [4.363, 4.778, 15.985], [6.433, 6.216, 19.094], [1.113, 4.756, 23.164], [7.658, 3.01, 23.537], [8.938, 8.209, 17.974], [-0.351, 8.259, 21.765], [8.81, 6.472, 19.959], [7.622, 8.261, 21.564], [7.711, 1.412, 19.46], [-0.224, 6.495, 17.83], [8.607, 9.985, 19.821], [-0.026, 10.006, 23.58], [2.591, 4.726, 15.303], [1.046, 6.548, 19.588], [5.783, 8.523, 18.86], [4.817, 8.985, 13.02], [1.72, 10.008, 15.225], [0.967, 4.694, 15.887], [4.687, 2.889, 18.646], [4.92, 6.59, 16.831], [1.674, 2.059, 14.03], [5.232, 5.719, 14.432], [4.424, 3.3, 10.614], [5.232, 1.181, 13.594], [7.498, 8.941, 15.487], [4.858, 6.975, 18.556], [0.873, 10.021, 19.667], [4.486, 5.234, 12.927], [4.995, 10.601, 12.238], [5.656, 7.9, 15.072], [3.79, 1.446, 18.093], [9.533, 10.615, 15.96], [9.527, 6.366, 12.849], [-0.357, 3.082, 18.085]]}, "run_times": ["melt and quench of 2 cells with the learned potential PET-MAD, 64 runs (164 atoms): 3,118 to 6,490 s each on 4 vCPUs (AMD EPYC).", "r²SCAN relaxation in VASP, 128 runs (164 atoms): 824 to 10,440 s each on 16 vCPUs (AMD EPYC, Intel Xeon).", "HSE06 single point in VASP, 4 runs (164 atoms): 1,146 to 2,116 s each on 16 vCPUs (AMD EPYC)."]}